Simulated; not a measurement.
{"material": "bilayer NbNiTe₅", "family": "van der Waals bilayers", "design": {"layer": "NbNiTe5"}, "joint": "bilayer NbNiTe₅", "method": "Two layers in vacuum, at 0 K, with their atoms and lattice relaxed in r²SCAN+rVV10 (PAW, 500 eV, and 700 eV for the lattice). They are also pressed up to 1.2 Å closer and relaxed again, and the lower minimum is kept. Stiffnesses are those between the layers' centres of mass, with each plane of atoms free to move as a whole, and that for shear is the mean of two directions. The parted layers keep the joint's lattice. Where a crystal has two unlike gaps that alternate, only one is calculated. Band gaps are found on a k-mesh, where any spin–orbit shift is r²SCAN's, and any shift to HSE06 is interpolated from a mesh that may be coarser. Energies and forces have no spin–orbit coupling or dipole correction. No other stacking, magnetic order or charge-density wave is sought.", "check_against_measurements": {"summary": "Against the shear modes of few-layer graphene, hBN and 18 stacks of chalcogenides, measured by Raman scattering or pump and probe, the mean shear stiffness was 38% off in a change between two of them, and it met the check's bar only without Bi₂Te₃ (Zhao et al., 2014), which had been set aside beforehand. It was too low in every case, and by 26 to 62% in the tellurides, among them MnBi₂Te₄ (Bartram et al., 2022), the only magnet or ternary, and one crystal's softer direction was threefold off (Froehlicher et al., 2017). Against breathing modes the normal stiffness was too low in 17 of 20 crystals, and most of its error is from Bi₂Te₃ and MnBi₂Te₄, whose measurements others contradict. The gap was 0.15 Å wider on average than 26 bulk crystals' (Crystallography Open Database), or 0.08 Å without the four whose outermost atoms are pnictogens. The work of separation missed its bar, and at 0.19 J/m² off in a change did no better than predicting none.", "properties": {"shear stiffness": {"bar": "met", "least_change_taken_as_resolved": "40%"}, "normal stiffness": {"bar": "missed, with an error in a change of 76% on all 20 crystals, against a bar of 28%, and 104% for predicting no change", "least_change_taken_as_resolved": "80%"}, "gap between the layers": {"bar": "missed, with an error in a change of 0.33 Å, against a bar of 0.15, and 0.64 for predicting no change", "least_change_taken_as_resolved": "0.35 Å"}}, "failed": {"work of separation": "an error in a change of 0.19 J/m², against a bar of 0.10 and 0.19 for predicting no change"}}, "caution": "Some of these results are doubtful; see the notes after them.", "start": "The layers began as they lie in a library's structure of the crystal, in space group 63, which a learned potential had relaxed. Their gap began at 2.36 Å. Once relaxed, they were pressed 1.2 Å closer and relaxed again, which led to the same energy, within 0.002 J/m².", "spins": "The calculation has no spin polarisation, since parallel spins didn't lower the energy of one layer, as it began, by over 5 meV a cell.", "k_mesh": [15, 4], "values": {"normal_stiffness_GPa_per_nm": 59.3, "breathing_mode_per_cm": 26.5, "breathing_mode_share_of_rigid_motion": 1.0, "shear_stiffness_GPa_per_nm": 11.1, "shear_modes_per_cm": [8.3, 14.1], "gap_between_outermost_nuclei_angstrom": 2.253, "nearest_atoms": "Te–Te", "nearest_distance_angstrom": 3.96, "work_of_separation_J_per_m2": 0.359, "rigid_pull_angstrom_and_J_per_m2": [[-0.362, 0.0583], [-0.182, 0.0125], [-0.002, 0.0], [0.178, 0.0086], [0.358, 0.0297], [0.538, 0.0572], [0.718, 0.0871], [0.898, 0.1168], [1.078, 0.1449]], "one_layer_as_it_lies_in_the_joint": {"method": "r²SCAN+rVV10 without spin–orbit coupling", "band_gap_eV": 0}, "bilayer": {"method": "r²SCAN+rVV10 without spin–orbit coupling", "band_gap_eV": 0}}, "structure_before_relaxing": {"lattice_angstrom": [[3.7097, 0.0, 0.0], [0.0, 15.1482, 0.0], [0.0, 0.0, 25.92]], "symbols": ["Nb", "Te", "Te", "Te", "Te", "Te", "Ni", "Ni", "Te", "Te", "Te", "Te", "Nb", "Te", "Nb", "Te", "Te", "Te", "Te", "Te", "Ni", "Ni", "Te", "Te", "Te", "Te", "Nb", "Te"], "positions_angstrom": [[1.855, 3.787, 9.384], [0.0, 3.787, 7.226], [0.0, 5.395, 10.872], [0.0, 2.179, 10.872], [1.855, 6.441, 8.116], [1.855, 1.133, 8.116], [0.0, 7.574, 9.504], [0.0, 0.0, 9.504], [0.0, 9.753, 8.137], [1.855, 8.707, 10.892], [1.855, 14.015, 10.892], [0.0, 12.969, 8.137], [1.855, 11.361, 9.624], [0.0, 11.361, 11.782], [0.0, 3.787, 16.296], [1.855, 3.787, 14.138], [1.855, 5.395, 17.783], [1.855, 2.179, 17.783], [0.0, 6.441, 15.028], [0.0, 1.133, 15.028], [1.855, 7.574, 16.416], [1.855, 0.0, 16.416], [1.855, 9.753, 15.048], [0.0, 8.707, 17.804], [0.0, 14.015, 17.804], [1.855, 12.969, 15.048], [0.0, 11.361, 16.536], [1.855, 11.361, 18.694]], "layer": [0, 0, 0, 0, 0, 0, 0, 0, 0, 0, 0, 0, 0, 0, 1, 1, 1, 1, 1, 1, 1, 1, 1, 1, 1, 1, 1, 1]}, "structure": {"lattice_angstrom": [[3.6894, 0.0, 0.0], [0.0, 15.0299, 0.0], [0.0, 0.0, 25.92]], "symbols": ["Nb", "Te", "Te", "Te", "Te", "Te", "Ni", "Ni", "Te", "Te", "Te", "Te", "Nb", "Te", "Nb", "Te", "Te", "Te", "Te", "Te", "Ni", "Ni", "Te", "Te", "Te", "Te", "Nb", "Te"], "positions_angstrom": [[1.845, 3.757, 9.481], [0.0, 3.757, 7.324], [0.0, 5.349, 10.97], [0.0, 2.166, 10.97], [1.845, 6.388, 8.21], [1.845, 1.126, 8.21], [0.0, 7.519, 9.6], [0.0, -0.004, 9.6], [0.0, 9.678, 8.199], [1.845, 8.634, 10.986], [1.845, 13.911, 10.986], [0.0, 12.867, 8.199], [1.845, 11.272, 9.685], [0.0, 11.272, 11.834], [0.0, 3.757, 16.237], [1.845, 3.757, 14.088], [1.845, 5.352, 17.723], [1.845, 2.163, 17.723], [0.0, 6.396, 14.936], [0.0, 1.119, 14.936], [1.845, 7.511, 16.322], [1.845, 0.004, 16.322], [1.845, 9.681, 14.952], [0.0, 8.641, 17.712], [0.0, 13.903, 17.712], [1.845, 12.864, 14.952], [0.0, 11.272, 16.441], [1.845, 11.272, 18.598]], "layer": [0, 0, 0, 0, 0, 0, 0, 0, 0, 0, 0, 0, 0, 0, 1, 1, 1, 1, 1, 1, 1, 1, 1, 1, 1, 1, 1, 1]}, "notes_on_the_results": {"warnings": ["The lack of a band gap may be false. Many crystals with a partly filled d shell owe theirs to opposed spins, ordered orbitals or a distortion, and none of those was sought."]}, "run_times": ["r²SCAN+rVV10 single points, 2 runs (14 atoms): 29 to 107 s each on 16 vCPUs (AMD EPYC, Intel Xeon).", "r²SCAN+rVV10 relaxation of the lattice in the DFT code, 2 runs (28 atoms): 315 to 783 s each on 16 vCPUs (AMD EPYC).", "r²SCAN+rVV10 relaxation, 3 runs (14 to 28 atoms): 48 to 121 s each on 16 vCPUs (AMD EPYC).", "r²SCAN+rVV10 single points, 15 runs (28 atoms): 67 to 634 s each on 16 vCPUs (AMD EPYC, Intel Xeon).", "r²SCAN+rVV10 band edges, 2 runs (14 to 28 atoms): 40 to 44 s each on 16 vCPUs (AMD EPYC)."]}